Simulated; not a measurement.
{"formula": "TiSnO4", "space_group": "I4_1md", "property": "point defect", "of": {"defect": "Ti on Sn's site"}, "method": {"name": "r²SCAN supercell at one k-point, searched from several starting structures in PBEsol, corrected for its size, and set against HSE06's band edges", "program": "VASP 6.6.1, with our DFT code for the band edges and the permittivity, and pydefect 0.10.1 for the correction", "known_error": "This sort of defect wasn't checked systematically, but donors' levels deeper than 0.1 eV were 0.4 eV from measured ones on average, and anion vacancies' 0.6 eV; formation energies were 0.5 eV off for Schottky and Frenkel pairs, nearly all in halides, and a like calculation of neutral oxygen vacancies was 0.8 eV off."}, "notes": ["Charges from +2 to −2 were calculated, in a supercell of 96 atoms whose images lie 11.2 Å apart. There, at one mean-value k-point, away from Γ, VASP relaxed 17 defect structures with PBEsol, and then, with r²SCAN, the best at each charge that the defect held. A relaxation stops, often at its first step in the second functional, once it is predicted to gain under 4 meV more in the first or 8 meV in the second, and that gain is counted. One that runs out of steps may have up to 50 meV left. The size correction (after Kumagai and Oba) uses a static permittivity of 26 to 137 by axis.", "Where Ti has a partly filled d or f shell, its levels are less sure, since r²SCAN misplaces such a shell.", "An electron that might trap itself beside it wasn't sought. This Ti has no valence electron left to give once the defect's charge is 0, so at +2 the further holes are on the host's atoms. Only the nearest neighbours are listed, so longer bonds may be left out. In such a compound of Ti, HSE06's gap may be too wide as well as too narrow, and the levels' depths err with it. The edges' error also passes into the formation energies of charged states, and of those with a shallow or localised carrier.", "The remaining notes are on the crystal's structure and ground state.", "The gap in r²SCAN is typically 20 to 30% too narrow, by our tests."], "caution": "Some of these results are doubtful; see the notes after them.", "structure": {"cell": {"a": 6.618, "c": 6.177}, "sites": [["Ti", "4a", 0, 0, 0], ["Sn", "4a", 0, 0, 0.4978], ["O", "8b", 0, 0.1932, 0.7589], ["O", "8b", 0, 0.1965, 0.2363]], "relaxed_in": "r²SCAN", "starting_structure": "a calculated one from the Alexandria database"}, "values": {"host_band_gap_eV": 3.44, "stable_charges": [0], "further_charges_may_be_stable": true, "transition_levels": [], "formation_energy_with_fermi_level_at_valence_band_top_eV": {"0": -0.09}, "formation_energy_with_fermi_level_in_mid_gap_eV": -0.09, "growth_for_these_energies": {"favours_the_defect": "most", "chemical_potentials_from_elements_at_0_K_eV": {"Ti": -4.37, "Sn": 0.0}, "in_equilibrium_with": ["the phases into which the crystal would decompose, in its place", "solid SnO₂ from the Materials Project", "solid TiO₂ from the Materials Project"]}}, "ground_state": {"method": "r²SCAN", "program": "our DFT code", "energy_above_hull_meV_per_atom": 49, "magnetic_order": "none"}, "notes_on_the_results": {"notes": ["Aligned by the mean electrostatic potential, HSE06's valence-band top lies 0.75 eV below r²SCAN's, and its conduction-band bottom 0.50 eV above r²SCAN's, whose gap is 2.18 eV with the supercell's settings. These values leave out spin–orbit coupling, which hardly changes the ground state's gap. Unless it is said below, a deep level stays put while those edges move, so its depth changes by that edge's shift.", "At a charge of 0, it has 6 O at 1.90 to 2.05 Å, where Sn had 6 O at 2.03 to 2.07 Å. At a charge of +2, it has 6 O at 1.84 to 2.10 Å, where Sn had 6 O at 2.03 to 2.07 Å, and lies 0.3 Å off the site, and one O atom has moved 0.9 Å off its site, and two O have formed a bond of 1.49 Å. At a charge of +1 the defect has the localised hole. 68% of its orbital is on one O. The O's 2 bonds to Ti, of 1.90 to 2.06 Å, lengthen by between 0.08 and 0.22 Å, and its bond to Sn, of 2.07 Å, lengthens by 0.04 Å.", "These energies put the crystal 49 meV per atom above its competing phases of other formulas, so it is taken as level with them, which narrows the chemical potentials' range or fixes them.", "The following capture's numbers are only for information, and aren't settled, since the energy of one of its two charges isn't. At a charge of +1 the defect can capture an electron from the conduction-band bottom, which frees 3.14 eV. The atoms then move, by 2.2 amu^½ Å in mass-weighted distance, and give 0.97 eV to phonons, so the emission peaks at 2.16 eV. Of that relaxation, 0.31 eV is the correction for the cell's size, mostly for the ions' polarisation beyond it. The motion and its forces are only those within the cell. By the forces that set off that motion, the phonons' mean energy is 59 meV, and so the Huang–Rhys factor is 16. That makes the band 0.56 eV wide at half its height in the cold, and 0.62 eV at 300 K. The two states' parabolas cross 1.2 eV up, which is the classical barrier to capture without light. Any error in HSE06's gap passes into these energies.", "A hole traps itself beside it by 0.30 eV, and in the perfect crystal by 0.21 eV, so the defect hardly binds it, and the energy and levels at a charge of +1 aren't counted. Whether a charge more positive than 0 is stable isn't known, since that turns on an energy that this method can't give.", "These numbers aren't settled, and are only for information. With the Fermi level at the valence-band top, the formation energy came out at −0.52 eV at a charge of +2 and −0.39 eV at +1. A localised carrier's energy is from an orbital of the distorted cell without it, and moves with its band edge from r²SCAN to HSE06. Counted from the valence-band top, the runs put the level (+2/+1) at 0.13 eV and the level (+1/0) at 0.30 eV.", "O₂ is taken as no richer than at 1000 K and 1 bar, and all else is at 0 K. When neutral it costs about nothing, so it mixes freely with the host.", "The remaining notes are on the crystal's structure and ground state.", "Another structure of this formula, one from the Materials Project in space group Cmmm, lies 24 meV per atom below the crystal."]}, "run_times": {"this_property": ["Our DFT code, r²SCAN single point (12 atoms, 4×4×4 k-mesh): 8 s on 4 vCPUs (AMD EPYC).", "Our DFT code, HSE06 single point (12 atoms, 4×4×4 k-mesh): 14 s on 16 vCPUs (AMD EPYC).", "Our DFT code, r²SCAN single point with band energies (12 atoms, 5×5×5 k-mesh, bands at 4 k-points): 9 s on 4 vCPUs (AMD EPYC).", "Our DFT code, r²SCAN DFPT Γ-point phonons, permittivity and Born charges with their ground state (12 atoms, 5×5×5 k-mesh, further k-points of its own for the field's response): 26 s on 16 vCPUs (AMD EPYC).", "Our DFT code, r²SCAN DFPT Γ-point phonons with their ground state (12 atoms, 8×8×8 k-mesh): 53 s on 16 vCPUs (AMD EPYC).", "pydefect, finite-size charge corrections, 17 runs: 2 to 5 s each on 4 vCPUs (Intel Xeon), summing to 45 s.", "Its runs, timed or not, include those on the perfect crystal, and any on an element, but not those behind its hull of competing phases."]}}